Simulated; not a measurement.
{"formula": "VNCl4", "space_group": "P-1", "property": "spin–orbit splittings at the band edges", "method": {"name": "r²SCAN with spin–orbit coupling", "program": "dft", "known_error": "In our tests on 11 semiconductors with no atom heavier than tellurium, r²SCAN's split-off energies were typically 5% under the measured ones (in Carrier and Wei, arXiv:cond-mat/0403409), while its gaps are usually too narrow, and its spin splittings have had only one test against measurement (Sakano et al., arXiv:1205.3005)."}, "notes": ["The bands, and so the gap, were made self-consistent with spin–orbit coupling, with no atom moved.", "The crystal has an inversion, which with time reversal keeps every level twofold, so no band's spins are split.", "Coordinates of k are in the reciprocal axes of the conventional cell.", "The remaining notes are on the crystal's structure and ground state.", "In our tests on five chlorides and bromides, the gap in r²SCAN with a U was up to 1.5 eV too narrow."], "values": {"r²SCAN_gap_without_the_coupling_eV": 1.44, "r²SCAN_gap_with_the_coupling_eV": 1.44, "valence_top_at": "zone-boundary point k = (0, 0.5, −0.5)", "conduction_bottom_at": "zone-boundary point k = (0, 0, 0.5)", "valence_spin_splitting_meV": 0, "valence_spin_splitting_coefficient_α_eV_Å": 0, "conduction_spin_splitting_meV": 0, "conduction_spin_splitting_coefficient_α_eV_Å": 0}, "structure": {"cell": {"a": 5.886, "b": 7.061, "c": 7.564, "alpha": 108.3, "beta": 95.29, "gamma": 112.06}, "sites": [["V", "2i", 0.2348, -0.0012, 0.3457], ["N", "2i", 0.4085, 0.148, 0.2408], ["Cl", "2i", 0.0181, 0.2058, 0.4471], ["Cl", "2i", 0.0571, 0.2681, 0.909], ["Cl", "2i", 0.4008, 0.6924, 0.8404], ["Cl", "2i", 0.4529, 0.7742, 0.3443]], "relaxed_in": "r²SCAN+U+rVV10 (U = 1 eV on V)", "starting_structure": "a calculated one from the Materials Project"}, "ground_state": {"method": "r²SCAN+U+rVV10", "program": "dft", "energy_above_hull_meV_per_atom": 329, "magnetic_order": "none"}, "notes_on_the_results": {"notes": ["Without the coupling, neither edge is a threefold level that lies clear of the other bands, so no split-off energy is given."]}, "run_times": {"this_property": ["r²SCAN single point (12 atoms, 48 k-points): 9 s on 4 vCPUs (AMD EPYC).", "r²SCAN single point (12 atoms, 160 k-points): 9 s on 16 vCPUs (AMD EPYC).", "r²SCAN single point with band energies, 2 runs (12 atoms, 48 k-points): 8 s (bands at 59 k-points) and 10 s (bands at 155 k-points) on 16 vCPUs (AMD EPYC).", "r²SCAN single point with band energies (12 atoms, 48 k-points, bands at 30 k-points): 12 s on 4 vCPUs (AMD EPYC).", "r²SCAN+SOC single point with band energies (12 atoms, 48 k-points, with a search for the band edges over many further k-points): 11 s on 16 vCPUs (AMD EPYC).", "Together these used 12 vCPU-minutes."]}}